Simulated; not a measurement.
{"formula": "Zr2CrNi9", "space_group": "P4/mmm", "property": "optical response and colour of a metal", "method": {"name": "r²SCAN", "program": "dft", "known_error": "In our tests on 21 metals, its reflectance near 633 nm missed the measured one by 4 percentage points in the median, but by 19 to 28 in copper, TiN and AuAl₂, and in an earlier test by 38 in VN."}, "notes": ["The spectrum is that of independent particles, without local fields or spin–orbit coupling. The free electrons' damping isn't calculated, but taken as 0.1 eV. The transitions between bands are smeared by 0.1 eV, and their lifetimes, which would smooth peaks and dips, are left out.", "A reflectance is a flat surface's at normal incidence, and the colour is that of its mirror reflection in daylight. They and ε are means over polarisations. The film is free-standing and has that mean ε, and the sunlight is AM1.5G. The sphere is far smaller than the wavelength, and a value for a range is a mean over photon energy.", "These are the figures of the magnetic order that is given, and can change much with that order. The plasma energy and colour can be far off if the moments are false.", "The lowest plasmon is taken as the first energy at which ε₁ rises through zero with an ε₂ under 2, or under 5 if that zero is sharp. The strongest peak of energy loss can lie far higher. Over 8 eV ε₁ often grazes zero, so the plasmon can be many eV wide, and another zero could have counted. Its energy hasn't been tested against measurement.", "The remaining notes are on the crystal's structure and ground state.", "r²SCAN puts the magnetic metals Cr, Fe and Co too low in energy beside many of their compounds, so one that has been made can seem unstable, most of all where that element is among its competing phases.", "r²SCAN can give a metal moments that are too large, or that the real one lacks, and can choose the wrong order."], "structure": {"cell": {"a": 3.671, "c": 10.896}, "sites": [["Zr", "2g", 0, 0, 0.3265], ["Cr", "1a", 0, 0, 0], ["Ni", "1c", 0.5, 0.5, 0], ["Ni", "2e", 0, 0.5, 0.5], ["Ni", "2h", 0.5, 0.5, 0.3289], ["Ni", "4i", 0, 0.5, 0.1557]], "relaxed_in": "r²SCAN", "starting_structure": "a calculated one from the Alexandria database"}, "values": {"unscreened_plasma_energy_of_free_electrons_eV": 2.73, "least_unscreened_plasma_energy_over_polarisations_eV": 2.18, "polarisation_of_plasmon_and_onset": "across c", "lowest_plasmon_eV": 14.95, "interband_onset_eV": null, "reflectance_percent": {"450 nm": 63, "550 nm": 63, "633 nm": 63, "650 nm": 63}, "permittivity_at_633_nm": {"ε1": 3.5, "ε2": 40}, "interband_ε2": {"0.5 eV": 29, "0.75 eV": 25, "1 eV": 31, "1.25 eV": 33, "1.5 eV": 44, "2 eV": 39, "3 eV": 24, "5 eV": 7.3}, "colour_CIELAB": {"L*": 83, "a*": 1, "b*": 0, "C*": 1}, "sunlight_absorbed_by_an_opaque_piece_percent": 39, "daylight_through_a_10_nm_film_percent": 11, "width_of_hyperbolic_range_eV": 0.0, "absorption_of_a_small_sphere_in_water_um2_per_um3": {"400 to 700 nm": 8.5, "700 to 1350 nm": 2.3}, "mean_interband_ε2_from_800_to_2500_nm": 32}, "ground_state": {"method": "r²SCAN", "program": "dft", "energy_above_hull_meV_per_atom": 61, "magnetic_order": "ferromagnetic"}, "notes_on_the_results": {"notes": ["The free electrons' plasma energy is 2.73 eV (3.0 across c and 2.2 along c). The plasmon is given for light polarised across c, where the crystal conducts best. That polarisation's ε₁ first rises through zero at 0.53 eV, but with an ε₂ of 31 that is too damped to count as a plasmon. The lowest zero that is sharp, or has little loss, is the plasmon at 14.95 eV.", "Up to 8 eV, the mean ε₂ of the transitions between bands has a local peak of 49 at 1.7 eV. For light polarised across c, the ε₂ of the transitions between bands is already over 1 at 0.3 eV, the lowest energy that is looked at, so no onset is given. A clear window, in which it stays under 1 just above the plasmon, is looked for only where the plasmon lies under 5 eV.", "At 633 nm, depending on the polarisation, it reflects 62% across c and 65% along c, a contrast of 3 points.", "The absorption of a small sphere of it in water has no strong, clear peak between 0.5 and 5 eV, but rises to 70 μm² per μm³ by 5 eV. The sphere's plasmon needs ε₁ near −3.5 and a small ε₂.", "From 1.98 eV to 2.21 eV, ε₁ is negative for one polarisation and positive for another, and that is the widest of several such stretches. But to count as hyperbolic it has to be larger in size than ε₂ in both, and no such range is 0.05 eV wide. Within that stretch it comes nearest at 2.13 eV, where ε is 2.6 + 37i across c and −2.5 + 37i along c."]}, "run_times": {"this_property": ["r²SCAN single point with independent-particle optics (12 atoms, 1,024 k-points, 211 bands, k·p interpolation between the k-points, spin-polarised): 3.3 min on 16 vCPUs (Intel Xeon)."]}}